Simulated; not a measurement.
{"formula": "Pb2Mn2CrO9", "space_group": "P-1", "property": "orbital make-up of the electronic states", "method": {"name": "r²SCAN+U (U = 1.7 eV on Mn and 1 eV on Cr), with Löwdin's projections of the states", "program": "our DFT code", "known_error": "In our tests on eleven compounds of Cr to Ni, VASP's U, which acts on other orbitals than our DFT code's, gave the d states 1 to 9 points more of the valence edge, in one made the lowest empty state another band's, and moved the d states' centre up by up to 0.4 eV and the anion's p down by up to 0.6 in the five where those were compared, while another choice of orbitals often changes a share by 10 to 60% of itself."}, "notes": ["Our DFT code projects the states on free atoms' orbitals, made orthogonal by Löwdin's method, and our own script averages over energy, so counts and shares are approximate.", "A shell's centre is the mean energy of the middle 80% of its filled states, over all its element's atoms, and its marks are the means around their 10% and 90% points. Its count includes its share of the bonds, so a formally empty shell has one too.", "What a shell has below the lowest energy that is counted, as in the 2s bands of N, O and F, is left out, so its count can be short.", "Energies are from the valence-band top, and states are counted down to −12 eV, or −17 for Pb 6s. A shell may have gaps between its marks, so its centre is a mean and needn't be a level. Weight in a distant band can pull a mark far out, and the centre too.", "The U lowers the filled states of the shell that it acts on and raises the empty ones, so these figures depend on its size.", "The shares of the highest filled and the lowest empty state are means over any states that are degenerate with them. Those within 0.3 eV can differ, since a flatter band nearby can outweigh that state.", "The rest of the states lies in shells that aren't named, such as most elements' outer s, or in no orbital, as between the atoms. Most metals' empty p shells aren't projected on, so their neighbours' counts and shares take in part of that weight.", "These states are calculated without spin–orbit coupling, which would split Pb 6p.", "The remaining notes are on the crystal's structure and ground state.", "In our tests on oxides, the gap in r²SCAN with a U missed measured ones by 0.5 eV on average, and was about as often too wide as too narrow.", "r²SCAN+U can choose the wrong magnetic order, or give one to a crystal that really has none."], "caution": "The crystal's structure or ground state is in some doubt; see the notes after the results.", "structure": {"cell": {"a": 5.018, "b": 7.582, "c": 10.391, "alpha": 91.49, "beta": 98.96, "gamma": 109.28}, "sites": [["Pb", "2i", -0.0114, 0.1072, 0.3231], ["Pb", "2i", 0.4004, 0.4626, 0.7613], ["Mn", "2i", 0.0983, 0.6955, -0.0015], ["Mn", "2i", 0.3034, 0.1055, 0.0065], ["Cr", "2i", 0.3115, 0.7348, 0.4511], ["O", "2i", 0.0509, 0.8268, 0.4353], ["O", "2i", 0.0548, 0.9066, 0.0958], ["O", "2i", 0.0792, 0.4859, 0.8963], ["O", "2i", 0.1906, 0.5146, 0.3946], ["O", "2i", 0.2412, 0.2867, 0.1091], ["O", "2i", 0.3295, 0.8904, 0.9028], ["O", "2i", 0.4528, 0.1525, 0.6347], ["O", "2i", 0.4546, 0.7618, 0.6088], ["O", "2i", 0.4677, 0.7283, 0.0897]], "relaxed_in": "r²SCAN+U (U = 1.7 eV on Mn and 1 eV on Cr)", "starting_structure": "a measured one from the Crystallography Open Database"}, "values": {"filled_shells": {"Pb 6s": {"electrons_per_atom": 1.8, "centre_eV": -5.5, "lower_mark_eV": -7.6, "upper_mark_eV": -0.8}, "Pb 6p": {"electrons_per_atom": 0.8, "centre_eV": -3.7, "lower_mark_eV": -5.6, "upper_mark_eV": -1.2}, "Mn 3d": {"electrons_per_atom": 4.8, "centre_eV": -4.13, "lower_mark_eV": -6.1, "upper_mark_eV": -1.6}, "Cr 3d": {"electrons_per_atom": 3.9, "centre_eV": -4.48, "lower_mark_eV": -5.5, "upper_mark_eV": -3.0}, "O 2p": {"electrons_per_atom": 4.8, "centre_eV": -3.08, "lower_mark_eV": -5.5, "upper_mark_eV": -1.1}}, "shares_within_0.3_eV_of_the_valence_band_top_percent": {"O 2p": 60, "Pb 6s": 15, "Mn 3d": 14, "Pb 6p": 7, "Cr 3d": 2, "the rest": 2}, "shares_within_0.3_eV_of_the_conduction_band_bottom_percent": {"Cr 3d": 31, "O 2p": 31, "Mn 3d": 23, "Pb 6p": 10, "the rest": 6}, "shares_of_the_highest_filled_state_percent": {"O 2p": 58, "Pb 6s": 18, "Mn 3d": 13, "Pb 6p": 7, "Cr 3d": 3, "the rest": 2}, "shares_of_the_lowest_empty_state_percent": {"Mn 3d": 38, "O 2p": 27, "Cr 3d": 16, "Pb 6p": 11, "the rest": 8}, "other_spins_edge_below_the_valence_band_top_eV": 0.37, "other_spins_edge_above_the_conduction_band_bottom_eV": 0.2, "top_and_bottom_have_opposite_spins": false}, "ground_state": {"method": "r²SCAN+U", "program": "our DFT code", "energy_above_hull_meV_per_atom": 0, "magnetic_order": "ferromagnetic", "kind_of_order_is_decided_in_this_method": false}, "notes_on_the_results": {"notes": ["The remaining notes are on the crystal's structure and ground state.", "The magnetic order is undecided, since the lowest states are too close to rank with confidence.", "The gap depends on the order: in r²SCAN+U and on the same k-points, another state, with opposed spins and no net moment, has a gap that is 0.27 eV wider."]}, "run_times": {"this_property": ["Our DFT code, r²SCAN+U single point with density of states (28 atoms, 72 k-points, 576-point k-mesh for the density of states, spin-polarised): 4.5 min on 16 vCPUs (AMD EPYC)."]}}